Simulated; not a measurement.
{"formula": "Ca2V3O8", "space_group": "C2/m", "property": "Bader charges", "method": {"name": "r²SCAN+U (U = 1 eV on V), with Bader's analysis of the density", "program": "our DFT code", "known_error": "In our tests on over 100 crystals, our DFT code's and VASP's mean charges of an element differed by 0.01 e in the median, and by about 0.3 e at most, in perchlorates, where our DFT code's match a calculation with all the electrons."}, "notes": ["Sites are numbered by element in the order of the structure's list, and are given only where an element's atoms differ by 0.05 e or more.", "A Bader charge is not an oxidation state: in a salt it's usually smaller, and in an alloy it also counts how the atoms share the space.", "Our own script averages the atoms' charges, and gives any maximum of the density on a bond between two like atoms of a non-metal or metalloid to those atoms.", "The remaining notes are on the crystal's structure and ground state.", "r²SCAN+U can choose the wrong magnetic order, or give one to a crystal that really has none.", "A U can give moments to a compound with one d electron that really has none, as it does the metal SrVO₃, and VO₂, whose ions really pair."], "caution": "The crystal's structure or ground state is in some doubt; see the notes after the results.", "values": {"mean_charges_e": {"Ca": 1.63, "V": 2.19, "O": -1.23}, "charges_of_unlike_sites_e": {"V1": 2.22, "V2": 2.17, "O1": -1.24, "O2": -1.19, "O3": -1.24}, "mean_basin_volumes_Å3": {"Ca": 12.2, "V": 7.0, "O": 13.9}}, "structure": {"cell": {"a": 11.136, "b": 6.189, "c": 4.872, "beta": 111.26}, "sites": [["Ca", "4i", 0.2758, 0, 0.8403], ["V", "2a", 0, 0, 0], ["V", "4h", 0, 0.2707, 0.5], ["O", "4i", 0.0996, 0, 0.3934], ["O", "4i", 0.3975, 0, 0.5455], ["O", "8j", 0.1039, 0.2183, 0.8866]], "relaxed_in": "r²SCAN+U (U = 1 eV on V)", "starting_structure": "a calculated one from the Materials Project"}, "ground_state": {"method": "r²SCAN+U", "program": "our DFT code", "energy_above_hull_meV_per_atom": 23, "magnetic_order": "ferromagnetic", "kind_of_order_is_decided_in_this_method": false}, "notes_on_the_results": {"notes": ["The remaining notes are on the crystal's structure and ground state.", "The magnetic order is undecided, since the lowest states are too close to rank with confidence.", "The gap depends on the order: in r²SCAN+U and on the same k-points, another state, with opposed spins and no net moment, has a gap that is 0.08 eV wider."]}, "run_times": {"this_property": ["Our DFT code, r²SCAN+U single point with Bader charges (13 atoms, 256 k-points, spin-polarised): 20 s on 16 vCPUs (AMD EPYC)."]}}